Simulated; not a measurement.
{"material": "amorphous Si₀.₅Y₀.₅O₁.₀₇N₀.₄₆ on GaN", "family": "amorphous insulators on GaN and silicon carbide", "design": {"channel": "GaN", "host": "Si", "guest": "Y", "share": 0.5, "nitrogen": 0.3}, "what": "one periodic stack of amorphous Si₀.₅Y₀.₅O₁.₀₇N₀.₄₆ and GaN(0001), with two interfaces", "formula": "Ga120Y23H18N143O55Si23", "method": "Quenched from the melt with the learned potential PET-MAD, and partly relaxed in r²SCAN with the channel's inner planes held. The barriers use this stack's line-up, HSE06 edges for the channel, and dielectric-dependent PBE0 edges for the vibrating glass. The channel is two mirrored halves, whose backs are capped with hydrogen and face each other across a gap.", "check_against_measurements": {"summary": "Barriers for holes were compared with 18 photoemission values from three groups, mostly of simple oxides on GaN. A change of insulator within one group's values was 0.63 eV off, against 1.03 eV for predicting no change, but among the metal oxides alone it was hardly better than predicting no change. Barriers for electrons failed the same check (1.6 eV off, no better than no change), and oxynitrides, the interface's own dipole and the other properties are unchecked.", "properties": {"barrier for holes": {"bar": "missed, with an error in a change of 0.63 eV, where 0.5 was allowed and predicting no change gives 1.03", "least_change_taken_as_resolved": "0.65 eV"}}, "failed": {"barrier for electrons": "an error in a change of 1.63 eV, against a bar of 0.50 and 1.60 for predicting no change"}}, "known_limit": "Against 12 measured cases on GaN and SiC, ten of this method's conduction edges were within about 0.8 eV, as often high as low. MgO's was about 3 eV too low, and that of an oxide of Al and Ti 1.5 eV too high. So a change in the barrier for electrons between insulators was no better than predicting none.", "caveats": ["By our own rule, a cell is partly crystallised if its cations' strongest Bragg peak is over half a perfect crystal's. Glassy ones have 0.15 to 0.4 of it, and some lie between.", "The hybrid's gaps of these glasses can miss those of real films by about 2 eV either way. Silica's is 9.9 eV against a measured 8.9 (Afanas'ev and Stesmans, 2000), and MgO's barriers on GaN are 2.3 eV for holes and 0.1 for electrons, against a measured 1.2 and 2.8 (Supardan and colleagues, 2019)."], "against_photoemission": "This very pair wasn't compared. In the check's SiO₂ on GaN, the barrier for holes is within 0.1 eV of the median of 2 series of measurements (whose values span 1.2 eV). Nitrogen moves the valence edge, and this design may miss by another amount.", "quench_ps": 13.8, "partly_crystallised": false, "strongest_bragg_peak_of_the_cations": 0.177, "barriers_ev": {"electrons": 1.895, "holes": 0.253}, "r2scan_gap_at_one_k_point_ev": 1.359, "largest_force_left_ev_angstrom": 0.407, "structure_from_learned_potential": {"lattice_angstrom": [[9.567, 5.524, 0.0], [-9.567, 5.524, 0.0], [0.0, 0.0, 46.276]], "sites_fractional": [["Ga", 0.0037, 0.5022, 0.6054], ["Ga", 0.1667, 0.8359, 0.6049], ["Ga", 0.9973, 0.002, 0.6061], ["Ga", 0.1703, 0.3403, 0.6068], ["Ga", 0.3373, 0.6688, 0.6056], ["Ga", 0.3296, 0.1678, 0.6012], ["Ga", 0.5136, 0.4953, 0.6057], ["Ga", 0.6687, 0.8334, 0.6062], ["Ga", 0.4969, 0.0057, 0.6054], ["Ga", 0.6571, 0.3461, 0.6066], ["Ga", 0.8365, 0.67, 0.6062], ["Ga", 0.8341, 0.1681, 0.6085], ["N", 0.1692, 0.6699, 0.5919], ["N", 0.3313, 0.9999, 0.5906], ["N", 0.1613, 0.1701, 0.5928], ["N", 0.343, 0.5014, 0.5935], ["N", 0.502, 0.8391, 0.5933], ["N", 0.4931, 0.3279, 0.5881], ["N", 0.6696, 0.6664, 0.5916], ["N", 0.8328, 0.0042, 0.592], ["N", 0.6674, 0.1765, 0.5957], ["N", 0.8352, 0.5019, 0.5937], ["N", 0.0018, 0.8375, 0.5918], ["N", 0.0006, 0.334, 0.5931], ["Ga", 0.1671, 0.6673, 0.5499], ["Ga", 0.3331, 0.9993, 0.549], ["Ga", 0.1647, 0.167, 0.5499], ["Ga", 0.3351, 0.4997, 0.5506], ["Ga", 0.5007, 0.834, 0.5504], ["Ga", 0.4999, 0.3333, 0.5477], ["Ga", 0.667, 0.6666, 0.5499], ["Ga", 0.8333, 0.0008, 0.5503], ["Ga", 0.6675, 0.1685, 0.5513], ["Ga", 0.8336, 0.5005, 0.5505], ["Ga", 0.0001, 0.834, 0.5499], ["Ga", 0.9997, 0.3326, 0.5505], ["N", 0.0, 0.5, 0.5364], ["N", 0.1667, 0.8333, 0.5364], ["N", 0.0, 0.0, 0.5364], ["N", 0.1667, 0.3333, 0.5364], ["N", 0.3333, 0.6667, 0.5364], ["N", 0.3333, 0.1667, 0.5364], ["N", 0.5, 0.5, 0.5364], ["N", 0.6667, 0.8333, 0.5364], ["N", 0.5, 0.0, 0.5364], ["N", 0.6667, 0.3333, 0.5364], ["N", 0.8333, 0.6667, 0.5364], ["N", 0.8333, 0.1667, 0.5364], ["Ga", 0.0, 0.5, 0.4941], ["Ga", 0.1667, 0.8333, 0.4941], ["Ga", 0.0, 0.0, 0.4941], ["Ga", 0.1667, 0.3333, 0.4941], ["Ga", 0.3333, 0.6667, 0.4941], ["Ga", 0.3333, 0.1667, 0.4941], ["Ga", 0.5, 0.5, 0.4941], ["Ga", 0.6667, 0.8333, 0.4941], ["Ga", 0.5, 0.0, 0.4941], ["Ga", 0.6667, 0.3333, 0.4941], ["Ga", 0.8333, 0.6667, 0.4941], ["Ga", 0.8333, 0.1667, 0.4941], ["N", 0.1667, 0.6667, 0.4802], ["N", 0.3333, 1.0, 0.4802], ["N", 0.1667, 0.1667, 0.4802], ["N", 0.3333, 0.5, 0.4802], ["N", 0.5, 0.8333, 0.4802], ["N", 0.5, 0.3333, 0.4802], ["N", 0.6667, 0.6667, 0.4802], ["N", 0.8333, 1.0, 0.4802], ["N", 0.6667, 0.1667, 0.4802], ["N", 0.8333, 0.5, 0.4802], ["N", 0.0, 0.8333, 0.4802], ["N", 1.0, 0.3333, 0.4802], ["Ga", 0.1667, 0.6667, 0.4379], ["Ga", 0.3333, 1.0, 0.4379], ["Ga", 0.1667, 0.1667, 0.4379], ["Ga", 0.3333, 0.5, 0.4379], ["Ga", 0.5, 0.8333, 0.4379], ["Ga", 0.5, 0.3333, 0.4379], ["Ga", 0.6667, 0.6667, 0.4379], ["Ga", 0.8333, 1.0, 0.4379], ["Ga", 0.6667, 0.1667, 0.4379], ["Ga", 0.8333, 0.5, 0.4379], ["Ga", 0.0, 0.8333, 0.4379], ["Ga", 1.0, 0.3333, 0.4379], ["N", 0.0, 0.5, 0.4241], ["N", 0.1667, 0.8333, 0.4241], ["N", 0.0, 0.0, 0.4241], ["N", 0.1667, 0.3333, 0.4241], ["N", 0.3333, 0.6667, 0.4241], ["N", 0.3333, 0.1667, 0.4241], ["N", 0.5, 0.5, 0.4241], ["N", 0.6667, 0.8333, 0.4241], ["N", 0.5, 0.0, 0.4241], ["N", 0.6667, 0.3333, 0.4241], ["N", 0.8333, 0.6667, 0.4241], ["N", 0.8333, 0.1667, 0.4241], ["Ga", 0.0, 0.5, 0.3818], ["Ga", 0.1667, 0.8333, 0.3818], ["Ga", 0.0, 0.0, 0.3818], ["Ga", 0.1667, 0.3333, 0.3818], ["Ga", 0.3333, 0.6667, 0.3818], ["Ga", 0.3333, 0.1667, 0.3818], ["Ga", 0.5, 0.5, 0.3818], ["Ga", 0.6667, 0.8333, 0.3818], ["Ga", 0.5, 0.0, 0.3818], ["Ga", 0.6667, 0.3333, 0.3818], ["Ga", 0.8333, 0.6667, 0.3818], ["Ga", 0.8333, 0.1667, 0.3818], ["N", 0.1667, 0.6667, 0.368], ["N", 0.3333, 1.0, 0.368], ["N", 0.1667, 0.1667, 0.368], ["N", 0.3333, 0.5, 0.368], ["N", 0.5, 0.8333, 0.368], ["N", 0.5, 0.3333, 0.368], ["N", 0.6667, 0.6667, 0.368], ["N", 0.8333, 1.0, 0.368], ["N", 0.6667, 0.1667, 0.368], ["N", 0.8333, 0.5, 0.368], ["N", 0.0, 0.8333, 0.368], ["N", 1.0, 0.3333, 0.368], ["H", 0.3333, 1.0, 0.3459], ["H", 0.1667, 0.1667, 0.3459], ["H", 0.3333, 0.5, 0.3459], ["H", 0.5, 0.8333, 0.3459], ["H", 0.6667, 0.6667, 0.3459], ["H", 0.6667, 0.1667, 0.3459], ["H", 0.8333, 0.5, 0.3459], ["H", 0.0, 0.8333, 0.3459], ["H", 1.0, 0.3333, 0.3459], ["Ga", 0.008, 0.4974, 0.0002], ["Ga", 0.167, 0.831, 0.0015], ["Ga", 0.9986, 0.0003, 0.0064], ["Ga", 0.1688, 0.3323, 0.9992], ["Ga", 0.3348, 0.6657, 0.0016], ["Ga", 0.333, 0.1619, 0.0021], ["Ga", 0.4998, 0.4954, 0.9998], ["Ga", 0.6647, 0.8317, 0.0004], ["Ga", 0.4972, 0.9922, 0.995], ["Ga", 0.6681, 0.3272, 0.9962], ["Ga", 0.8341, 0.667, 0.9978], ["Ga", 0.8354, 0.1643, 0.9974], ["N", 0.1682, 0.6669, 0.0151], ["N", 0.3366, 0.9954, 0.0135], ["N", 0.1673, 0.1681, 0.0156], ["N", 0.3352, 0.4967, 0.0144], ["N", 0.5005, 0.8341, 0.0141], ["N", 0.5067, 0.3326, 0.0134], ["N", 0.6672, 0.6636, 0.0123], ["N", 0.8278, 0.998, 0.0147], ["N", 0.6646, 0.1604, 0.0109], ["N", 0.8348, 0.4985, 0.011], ["N", 0.998, 0.8285, 0.015], ["N", 0.0002, 0.3269, 0.0139], ["Ga", 0.1667, 0.6666, 0.0567], ["Ga", 0.3348, 0.9991, 0.0558], ["Ga", 0.1679, 0.1686, 0.0571], ["Ga", 0.3335, 0.4992, 0.0562], ["Ga", 0.5, 0.8345, 0.0559], ["Ga", 0.5021, 0.3339, 0.0557], ["Ga", 0.6669, 0.6662, 0.0556], ["Ga", 0.8311, 0.0003, 0.0567], ["Ga", 0.6658, 0.1654, 0.0543], ["Ga", 0.8331, 0.4994, 0.0548], ["Ga", 0.9996, 0.8312, 0.0569], ["Ga", 0.9999, 0.3317, 0.0558], ["N", 0.0, 0.5, 0.07], ["N", 0.1667, 0.8333, 0.07], ["N", 0.0, 0.0, 0.07], ["N", 0.1667, 0.3333, 0.07], ["N", 0.3333, 0.6667, 0.07], ["N", 0.3333, 0.1667, 0.07], ["N", 0.5, 0.5, 0.07], ["N", 0.6667, 0.8333, 0.07], ["N", 0.5, 0.0, 0.07], ["N", 0.6667, 0.3333, 0.07], ["N", 0.8333, 0.6667, 0.07], ["N", 0.8333, 0.1667, 0.07], ["Ga", 0.0, 0.5, 0.1122], ["Ga", 0.1667, 0.8333, 0.1122], ["Ga", 0.0, 0.0, 0.1122], ["Ga", 0.1667, 0.3333, 0.1122], ["Ga", 0.3333, 0.6667, 0.1122], ["Ga", 0.3333, 0.1667, 0.1122], ["Ga", 0.5, 0.5, 0.1122], ["Ga", 0.6667, 0.8333, 0.1122], ["Ga", 0.5, 0.0, 0.1122], ["Ga", 0.6667, 0.3333, 0.1122], ["Ga", 0.8333, 0.6667, 0.1122], ["Ga", 0.8333, 0.1667, 0.1122], ["N", 0.1667, 0.6667, 0.1261], ["N", 0.3333, 1.0, 0.1261], ["N", 0.1667, 0.1667, 0.1261], ["N", 0.3333, 0.5, 0.1261], ["N", 0.5, 0.8333, 0.1261], ["N", 0.5, 0.3333, 0.1261], ["N", 0.6667, 0.6667, 0.1261], ["N", 0.8333, 1.0, 0.1261], ["N", 0.6667, 0.1667, 0.1261], ["N", 0.8333, 0.5, 0.1261], ["N", 0.0, 0.8333, 0.1261], ["N", 1.0, 0.3333, 0.1261], ["Ga", 0.1667, 0.6667, 0.1684], ["Ga", 0.3333, 1.0, 0.1684], ["Ga", 0.1667, 0.1667, 0.1684], ["Ga", 0.3333, 0.5, 0.1684], ["Ga", 0.5, 0.8333, 0.1684], ["Ga", 0.5, 0.3333, 0.1684], ["Ga", 0.6667, 0.6667, 0.1684], ["Ga", 0.8333, 1.0, 0.1684], ["Ga", 0.6667, 0.1667, 0.1684], ["Ga", 0.8333, 0.5, 0.1684], ["Ga", 0.0, 0.8333, 0.1684], ["Ga", 1.0, 0.3333, 0.1684], ["N", 0.0, 0.5, 0.1822], ["N", 0.1667, 0.8333, 0.1822], ["N", 0.0, 0.0, 0.1822], ["N", 0.1667, 0.3333, 0.1822], ["N", 0.3333, 0.6667, 0.1822], ["N", 0.3333, 0.1667, 0.1822], ["N", 0.5, 0.5, 0.1822], ["N", 0.6667, 0.8333, 0.1822], ["N", 0.5, 0.0, 0.1822], ["N", 0.6667, 0.3333, 0.1822], ["N", 0.8333, 0.6667, 0.1822], ["N", 0.8333, 0.1667, 0.1822], ["Ga", 0.0, 0.5, 0.2245], ["Ga", 0.1667, 0.8333, 0.2245], ["Ga", 0.0, 0.0, 0.2245], ["Ga", 0.1667, 0.3333, 0.2245], ["Ga", 0.3333, 0.6667, 0.2245], ["Ga", 0.3333, 0.1667, 0.2245], ["Ga", 0.5, 0.5, 0.2245], ["Ga", 0.6667, 0.8333, 0.2245], ["Ga", 0.5, 0.0, 0.2245], ["Ga", 0.6667, 0.3333, 0.2245], ["Ga", 0.8333, 0.6667, 0.2245], ["Ga", 0.8333, 0.1667, 0.2245], ["N", 0.1667, 0.6667, 0.2383], ["N", 0.3333, 1.0, 0.2383], ["N", 0.1667, 0.1667, 0.2383], ["N", 0.3333, 0.5, 0.2383], ["N", 0.5, 0.8333, 0.2383], ["N", 0.5, 0.3333, 0.2383], ["N", 0.6667, 0.6667, 0.2383], ["N", 0.8333, 1.0, 0.2383], ["N", 0.6667, 0.1667, 0.2383], ["N", 0.8333, 0.5, 0.2383], ["N", 0.0, 0.8333, 0.2383], ["N", 1.0, 0.3333, 0.2383], ["H", 0.3333, 1.0, 0.2604], ["H", 0.1667, 0.1667, 0.2604], ["H", 0.3333, 0.5, 0.2604], ["H", 0.5, 0.8333, 0.2604], ["H", 0.6667, 0.6667, 0.2604], ["H", 0.6667, 0.1667, 0.2604], ["H", 0.8333, 0.5, 0.2604], ["H", 0.0, 0.8333, 0.2604], ["H", 1.0, 0.3333, 0.2604], ["O", 0.2147, 0.8661, 0.8825], ["N", 0.487, 0.9604, 0.951], ["N", 0.6859, 0.8242, 0.6456], ["O", 0.9823, 0.986, 0.6471], ["Y", 0.3532, 0.9928, 0.8454], ["O", 0.2589, 0.5335, 0.8555], ["Y", 0.0426, 0.6779, 0.6795], ["Si", 0.341, 0.9847, 0.7171], ["O", 0.0235, 0.7823, 0.7167], ["O", 0.5522, 0.254, 0.8504], ["O", 0.3067, 0.1579, 0.8664], ["O", 0.0421, 0.5185, 0.6451], ["O", 0.8053, 0.0536, 0.8969], ["O", 0.6292, 0.5023, 0.7721], ["Y", 0.7949, 0.4373, 0.8607], ["O", 0.3179, 0.2703, 0.9154], ["Si", 0.321, 0.019, 0.6566], ["Y", 0.6124, 0.6697, 0.7967], ["N", 0.4677, 0.7329, 0.7045], ["O", 0.0052, 0.0103, 0.724], ["O", 0.054, 0.9456, 0.921], ["O", 0.5899, 0.559, 0.7113], ["O", 0.8014, 0.2801, 0.7415], ["Si", 0.9064, 0.1999, 0.8778], ["Y", 0.3101, 0.0288, 0.9288], ["O", 0.9778, 0.9805, 0.9669], ["O", 0.5039, 0.1794, 0.9031], ["Y", 0.7641, 0.8972, 0.8531], ["Si", 0.8455, 0.176, 0.6829], ["Y", 0.4979, 0.3412, 0.6792], ["O", 0.604, 0.3321, 0.7178], ["N", 0.2121, 0.988, 0.81], ["O", 0.0022, 0.2632, 0.6967], ["Y", 0.5667, 0.8996, 0.6724], ["O", 0.3837, 0.2339, 0.7774], ["O", 0.8378, 0.2971, 0.8888], ["Y", 0.1386, 0.1764, 0.6819], ["N", 0.8897, 0.1559, 0.8418], ["O", 0.4615, 0.008, 0.6462], ["Si", 0.5626, 0.6807, 0.7229], ["Y", 0.1231, 0.1467, 0.8455], ["O", 0.6276, 0.8098, 0.9606], ["N", 0.5134, 0.444, 0.8818], ["N", 0.1674, 0.5553, 0.694], ["N", 0.0433, 0.4987, 0.9609], ["O", 0.9355, 0.5718, 0.777], ["N", 0.8535, 0.698, 0.9534], ["O", 0.3223, 0.3308, 0.7009], ["Si", 0.0014, 0.8596, 0.9524], ["N", 0.3317, 0.5858, 0.8006], ["O", 0.4869, 0.4687, 0.9571], ["O", 0.4984, 0.0248, 0.7238], ["N", 0.2494, 0.6559, 0.7475], ["Y", 0.9898, 0.8028, 0.8115], ["N", 0.1992, 0.3553, 0.9554], ["Si", 0.1932, 0.5183, 0.9481], ["O", 0.9451, 0.5862, 0.895], ["Y", 0.0509, 0.4221, 0.7381], ["Y", 0.2839, 0.4255, 0.8924], ["N", 0.3219, 0.1714, 0.9629], ["O", 0.8712, 0.7096, 0.6456], ["Y", 0.4129, 0.385, 0.7452], ["Y", 0.5882, 0.3292, 0.8041], ["O", 0.8001, 0.8269, 0.8112], ["O", 0.1429, 0.8538, 0.9611], ["O", 0.9831, 0.9238, 0.8517], ["Si", 0.3782, 0.6836, 0.7698], ["O", 0.6685, 0.5316, 0.8322], ["Y", 0.8196, 0.6151, 0.7435], ["O", 0.5981, 0.4348, 0.6366], ["O", 0.321, 0.6491, 0.6451], ["N", 0.7424, 0.7099, 0.882], ["N", 0.0723, 0.2412, 0.8868], ["O", 0.8457, 0.1553, 0.957], ["N", 0.9978, 0.6074, 0.8351], ["O", 0.1927, 0.5385, 0.9128], ["O", 0.4778, 0.0809, 0.7896], ["N", 0.2449, 0.9894, 0.747], ["O", 0.8379, 0.1501, 0.6481], ["Si", 0.9534, 0.4965, 0.806], ["O", 0.4718, 0.6113, 0.7534], ["Si", 0.7506, 0.3353, 0.7147], ["Y", 0.9759, 0.7958, 0.8866], ["O", 0.3604, 0.791, 0.8419], ["Si", 0.6121, 0.5868, 0.8606], ["Si", 0.8335, 0.9268, 0.7144], ["O", 0.3282, 0.1599, 0.6412], ["Si", 0.3391, 0.3181, 0.9492], ["N", 0.7975, 0.3421, 0.8155], ["Si", 0.1813, 0.5148, 0.6594], ["Si", 0.4635, 0.2681, 0.8793], ["Si", 0.4802, 0.7992, 0.9458], ["Si", 0.0685, 0.9091, 0.7395], ["O", 0.2787, 0.8243, 0.7008], ["N", 0.0315, 0.3942, 0.797], ["N", 0.3179, 0.0747, 0.69], ["Y", 0.6358, 0.6591, 0.9277], ["O", 0.5019, 0.7465, 0.9139], ["O", 0.8103, 0.12, 0.7869], ["Y", 0.68, 0.145, 0.9286], ["N", 0.3381, 0.661, 0.9612], ["O", 0.1858, 0.8688, 0.6456], ["Y", 0.1602, 0.6485, 0.8742], ["Y", 0.6283, 0.0476, 0.7615], ["Si", 0.876, 0.2371, 0.8115], ["Si", 0.836, 0.8337, 0.6561], ["O", 0.2199, 0.3094, 0.815], ["O", 0.1764, 0.3676, 0.648], ["Si", 0.3202, 0.064, 0.7816], ["O", 0.8356, 0.8184, 0.6907], ["N", 0.7656, 0.0202, 0.7011], ["Y", 0.8824, 0.51, 0.9393], ["N", 0.5416, 0.6793, 0.843], ["O", 0.5167, 0.8295, 0.7777], ["O", 0.7181, 0.806, 0.737], ["O", 0.2076, 0.3777, 0.7601], ["O", 0.9612, 0.83, 0.7653], ["Si", 0.3001, 0.6909, 0.7127], ["Y", 0.0081, 0.1388, 0.9324], ["Si", 0.3798, 0.656, 0.8358], ["O", 0.7498, 0.2527, 0.6853], ["O", 0.8758, 0.5013, 0.71], ["O", 0.6979, 0.3228, 0.9555], ["Si", 0.1961, 0.4117, 0.795]]}, "structure_after_r2scan": {"lattice_angstrom": [[9.567, 5.524, 0.0], [-9.567, 5.524, 0.0], [0.0, 0.0, 46.276]], "sites_fractional": [["Ga", 0.003, 0.5005, 0.6058], ["Ga", 0.1657, 0.8331, 0.6045], ["Ga", 0.9967, 0.0005, 0.6068], ["Ga", 0.1695, 0.3385, 0.607], ["Ga", 0.336, 0.6672, 0.6065], ["Ga", 0.3274, 0.1651, 0.6022], ["Ga", 0.512, 0.4945, 0.605], ["Ga", 0.6668, 0.8329, 0.6077], ["Ga", 0.4955, 0.0043, 0.6067], ["Ga", 0.6573, 0.3452, 0.6066], ["Ga", 0.8347, 0.6694, 0.6069], ["Ga", 0.8362, 0.1673, 0.6089], ["N", 0.1687, 0.6675, 0.5918], ["N", 0.3315, 0.9992, 0.5908], ["N", 0.1603, 0.1686, 0.5927], ["N", 0.3418, 0.5009, 0.5934], ["N", 0.5005, 0.8381, 0.5939], ["N", 0.4913, 0.3249, 0.5884], ["N", 0.669, 0.667, 0.5919], ["N", 0.8317, 0.0021, 0.5923], ["N", 0.6673, 0.1746, 0.5962], ["N", 0.8351, 0.5021, 0.5938], ["N", 0.0007, 0.836, 0.592], ["N", 0.0006, 0.3333, 0.5929], ["Ga", 0.1672, 0.667, 0.55], ["Ga", 0.3334, 0.9996, 0.5493], ["Ga", 0.1646, 0.1669, 0.5502], ["Ga", 0.3348, 0.4999, 0.5507], ["Ga", 0.5005, 0.834, 0.5509], ["Ga", 0.4993, 0.3327, 0.548], ["Ga", 0.6673, 0.6673, 0.5502], ["Ga", 0.8331, 0.0003, 0.5507], ["Ga", 0.6673, 0.1681, 0.5516], ["Ga", 0.8338, 0.5008, 0.5506], ["Ga", 0.9998, 0.834, 0.5501], ["Ga", 0.9997, 0.3325, 0.5506], ["N", 0.0, 0.5, 0.5364], ["N", 0.1667, 0.8333, 0.5364], ["N", 0.0, 0.0, 0.5364], ["N", 0.1667, 0.3333, 0.5364], ["N", 0.3333, 0.6667, 0.5364], ["N", 0.3333, 0.1667, 0.5364], ["N", 0.5, 0.5, 0.5364], ["N", 0.6667, 0.8333, 0.5364], ["N", 0.5, 0.0, 0.5364], ["N", 0.6667, 0.3333, 0.5364], ["N", 0.8333, 0.6667, 0.5364], ["N", 0.8333, 0.1667, 0.5364], ["Ga", 0.0, 0.5, 0.4941], ["Ga", 0.1667, 0.8333, 0.4941], ["Ga", 0.0, 0.0, 0.4941], ["Ga", 0.1667, 0.3333, 0.4941], ["Ga", 0.3333, 0.6667, 0.4941], ["Ga", 0.3333, 0.1667, 0.4941], ["Ga", 0.5, 0.5, 0.4941], ["Ga", 0.6667, 0.8333, 0.4941], ["Ga", 0.5, 0.0, 0.4941], ["Ga", 0.6667, 0.3333, 0.4941], ["Ga", 0.8333, 0.6667, 0.4941], ["Ga", 0.8333, 0.1667, 0.4941], ["N", 0.1667, 0.6667, 0.4802], ["N", 0.3333, 1.0, 0.4802], ["N", 0.1667, 0.1667, 0.4802], ["N", 0.3333, 0.5, 0.4802], ["N", 0.5, 0.8333, 0.4802], ["N", 0.5, 0.3333, 0.4802], ["N", 0.6667, 0.6667, 0.4802], ["N", 0.8333, 1.0, 0.4802], ["N", 0.6667, 0.1667, 0.4802], ["N", 0.8333, 0.5, 0.4802], ["N", 0.0, 0.8333, 0.4802], ["N", 1.0, 0.3333, 0.4802], ["Ga", 0.1667, 0.6667, 0.4379], ["Ga", 0.3333, 1.0, 0.4379], ["Ga", 0.1667, 0.1667, 0.4379], ["Ga", 0.3333, 0.5, 0.4379], ["Ga", 0.5, 0.8333, 0.4379], ["Ga", 0.5, 0.3333, 0.4379], ["Ga", 0.6667, 0.6667, 0.4379], ["Ga", 0.8333, 1.0, 0.4379], ["Ga", 0.6667, 0.1667, 0.4379], ["Ga", 0.8333, 0.5, 0.4379], ["Ga", 0.0, 0.8333, 0.4379], ["Ga", 1.0, 0.3333, 0.4379], ["N", 0.0, 0.5, 0.4241], ["N", 0.1667, 0.8333, 0.4241], ["N", 0.0, 0.0, 0.4241], ["N", 0.1667, 0.3333, 0.4241], ["N", 0.3333, 0.6667, 0.4241], ["N", 0.3333, 0.1667, 0.4241], ["N", 0.5, 0.5, 0.4241], ["N", 0.6667, 0.8333, 0.4241], ["N", 0.5, 0.0, 0.4241], ["N", 0.6667, 0.3333, 0.4241], ["N", 0.8333, 0.6667, 0.4241], ["N", 0.8333, 0.1667, 0.4241], ["Ga", 0.0, 0.5, 0.3818], ["Ga", 0.1667, 0.8333, 0.3818], ["Ga", 0.0, 0.0, 0.3818], ["Ga", 0.1667, 0.3333, 0.3818], ["Ga", 0.3333, 0.6667, 0.3818], ["Ga", 0.3333, 0.1667, 0.3818], ["Ga", 0.5, 0.5, 0.3818], ["Ga", 0.6667, 0.8333, 0.3818], ["Ga", 0.5, 0.0, 0.3818], ["Ga", 0.6667, 0.3333, 0.3818], ["Ga", 0.8333, 0.6667, 0.3818], ["Ga", 0.8333, 0.1667, 0.3818], ["N", 0.1667, 0.6667, 0.368], ["N", 0.3333, 1.0, 0.368], ["N", 0.1667, 0.1667, 0.368], ["N", 0.3333, 0.5, 0.368], ["N", 0.5, 0.8333, 0.368], ["N", 0.5, 0.3333, 0.368], ["N", 0.6667, 0.6667, 0.368], ["N", 0.8333, 1.0, 0.368], ["N", 0.6667, 0.1667, 0.368], ["N", 0.8333, 0.5, 0.368], ["N", 0.0, 0.8333, 0.368], ["N", 1.0, 0.3333, 0.368], ["H", 0.3333, 1.0, 0.3459], ["H", 0.1667, 0.1667, 0.3459], ["H", 0.3333, 0.5, 0.3459], ["H", 0.5, 0.8333, 0.3459], ["H", 0.6667, 0.6667, 0.3459], ["H", 0.6667, 0.1667, 0.3459], ["H", 0.8333, 0.5, 0.3459], ["H", 0.0, 0.8333, 0.3459], ["H", 1.0, 0.3333, 0.3459], ["Ga", 0.0095, 0.4972, 0.9994], ["Ga", 0.1647, 0.8305, 0.0019], ["Ga", 0.9986, 0.001, 0.0059], ["Ga", 0.1671, 0.3315, 0.0016], ["Ga", 0.3335, 0.6644, 0.0014], ["Ga", 0.3321, 0.1619, 0.001], ["Ga", 0.4977, 0.4946, 0.0001], ["Ga", 0.6632, 0.831, 0.001], ["Ga", 0.4966, 0.9914, 0.9956], ["Ga", 0.6651, 0.3229, 0.9964], ["Ga", 0.8325, 0.6686, 0.9984], ["Ga", 0.8362, 0.1637, 0.9964], ["N", 0.1674, 0.6667, 0.015], ["N", 0.3352, 0.9957, 0.0134], ["N", 0.1676, 0.1664, 0.016], ["N", 0.3359, 0.4983, 0.0153], ["N", 0.4986, 0.8328, 0.0145], ["N", 0.5054, 0.3317, 0.0133], ["N", 0.665, 0.6628, 0.0129], ["N", 0.8278, 0.9979, 0.0145], ["N", 0.6652, 0.1588, 0.0112], ["N", 0.8343, 0.4977, 0.0103], ["N", 0.997, 0.8293, 0.0154], ["N", 0.9974, 0.3266, 0.0142], ["Ga", 0.1667, 0.6665, 0.0565], ["Ga", 0.3348, 0.9996, 0.0557], ["Ga", 0.1679, 0.168, 0.0572], ["Ga", 0.334, 0.5001, 0.0566], ["Ga", 0.4995, 0.8342, 0.056], ["Ga", 0.5017, 0.3336, 0.0555], ["Ga", 0.6665, 0.666, 0.0557], ["Ga", 0.8312, 0.0007, 0.0564], ["Ga", 0.6663, 0.165, 0.0543], ["Ga", 0.8331, 0.4993, 0.0544], ["Ga", 0.9994, 0.8317, 0.057], ["Ga", 0.9989, 0.3317, 0.0559], ["N", 0.0, 0.5, 0.07], ["N", 0.1667, 0.8333, 0.07], ["N", 0.0, 0.0, 0.07], ["N", 0.1667, 0.3333, 0.07], ["N", 0.3333, 0.6667, 0.07], ["N", 0.3333, 0.1667, 0.07], ["N", 0.5, 0.5, 0.07], ["N", 0.6667, 0.8333, 0.07], ["N", 0.5, 0.0, 0.07], ["N", 0.6667, 0.3333, 0.07], ["N", 0.8333, 0.6667, 0.07], ["N", 0.8333, 0.1667, 0.07], ["Ga", 0.0, 0.5, 0.1122], ["Ga", 0.1667, 0.8333, 0.1122], ["Ga", 0.0, 0.0, 0.1122], ["Ga", 0.1667, 0.3333, 0.1122], ["Ga", 0.3333, 0.6667, 0.1122], ["Ga", 0.3333, 0.1667, 0.1122], ["Ga", 0.5, 0.5, 0.1122], ["Ga", 0.6667, 0.8333, 0.1122], ["Ga", 0.5, 0.0, 0.1122], ["Ga", 0.6667, 0.3333, 0.1122], ["Ga", 0.8333, 0.6667, 0.1122], ["Ga", 0.8333, 0.1667, 0.1122], ["N", 0.1667, 0.6667, 0.1261], ["N", 0.3333, 1.0, 0.1261], ["N", 0.1667, 0.1667, 0.1261], ["N", 0.3333, 0.5, 0.1261], ["N", 0.5, 0.8333, 0.1261], ["N", 0.5, 0.3333, 0.1261], ["N", 0.6667, 0.6667, 0.1261], ["N", 0.8333, 1.0, 0.1261], ["N", 0.6667, 0.1667, 0.1261], ["N", 0.8333, 0.5, 0.1261], ["N", 0.0, 0.8333, 0.1261], ["N", 1.0, 0.3333, 0.1261], ["Ga", 0.1667, 0.6667, 0.1684], ["Ga", 0.3333, 1.0, 0.1684], ["Ga", 0.1667, 0.1667, 0.1684], ["Ga", 0.3333, 0.5, 0.1684], ["Ga", 0.5, 0.8333, 0.1684], ["Ga", 0.5, 0.3333, 0.1684], ["Ga", 0.6667, 0.6667, 0.1684], ["Ga", 0.8333, 1.0, 0.1684], ["Ga", 0.6667, 0.1667, 0.1684], ["Ga", 0.8333, 0.5, 0.1684], ["Ga", 0.0, 0.8333, 0.1684], ["Ga", 1.0, 0.3333, 0.1684], ["N", 0.0, 0.5, 0.1822], ["N", 0.1667, 0.8333, 0.1822], ["N", 0.0, 0.0, 0.1822], ["N", 0.1667, 0.3333, 0.1822], ["N", 0.3333, 0.6667, 0.1822], ["N", 0.3333, 0.1667, 0.1822], ["N", 0.5, 0.5, 0.1822], ["N", 0.6667, 0.8333, 0.1822], ["N", 0.5, 0.0, 0.1822], ["N", 0.6667, 0.3333, 0.1822], ["N", 0.8333, 0.6667, 0.1822], ["N", 0.8333, 0.1667, 0.1822], ["Ga", 0.0, 0.5, 0.2245], ["Ga", 0.1667, 0.8333, 0.2245], ["Ga", 0.0, 0.0, 0.2245], ["Ga", 0.1667, 0.3333, 0.2245], ["Ga", 0.3333, 0.6667, 0.2245], ["Ga", 0.3333, 0.1667, 0.2245], ["Ga", 0.5, 0.5, 0.2245], ["Ga", 0.6667, 0.8333, 0.2245], ["Ga", 0.5, 0.0, 0.2245], ["Ga", 0.6667, 0.3333, 0.2245], ["Ga", 0.8333, 0.6667, 0.2245], ["Ga", 0.8333, 0.1667, 0.2245], ["N", 0.1667, 0.6667, 0.2383], ["N", 0.3333, 1.0, 0.2383], ["N", 0.1667, 0.1667, 0.2383], ["N", 0.3333, 0.5, 0.2383], ["N", 0.5, 0.8333, 0.2383], ["N", 0.5, 0.3333, 0.2383], ["N", 0.6667, 0.6667, 0.2383], ["N", 0.8333, 1.0, 0.2383], ["N", 0.6667, 0.1667, 0.2383], ["N", 0.8333, 0.5, 0.2383], ["N", 0.0, 0.8333, 0.2383], ["N", 1.0, 0.3333, 0.2383], ["H", 0.3333, 1.0, 0.2604], ["H", 0.1667, 0.1667, 0.2604], ["H", 0.3333, 0.5, 0.2604], ["H", 0.5, 0.8333, 0.2604], ["H", 0.6667, 0.6667, 0.2604], ["H", 0.6667, 0.1667, 0.2604], ["H", 0.8333, 0.5, 0.2604], ["H", 0.0, 0.8333, 0.2604], ["H", 1.0, 0.3333, 0.2604], ["O", 0.2158, 0.8533, 0.8856], ["N", 0.4838, 0.9585, 0.9527], ["N", 0.6819, 0.825, 0.6475], ["O", 0.9825, 0.983, 0.6475], ["Y", 0.3509, 0.977, 0.8477], ["O", 0.2535, 0.5523, 0.8561], ["Y", 0.0407, 0.6792, 0.6789], ["Si", 0.3306, 0.9684, 0.7171], ["O", 0.021, 0.767, 0.7187], ["O", 0.5385, 0.2228, 0.8493], ["O", 0.2954, 0.1526, 0.8679], ["O", 0.041, 0.514, 0.6452], ["O", 0.7825, 0.0287, 0.8927], ["O", 0.6295, 0.4772, 0.7724], ["Y", 0.7929, 0.4259, 0.8627], ["O", 0.2794, 0.2777, 0.9173], ["Si", 0.311, 0.009, 0.6571], ["Y", 0.6002, 0.6291, 0.8002], ["N", 0.4674, 0.7233, 0.7069], ["O", 0.0085, 0.005, 0.726], ["O", 0.048, 0.9354, 0.9203], ["O", 0.6191, 0.5793, 0.717], ["O", 0.8355, 0.3473, 0.7397], ["Si", 0.8911, 0.1722, 0.8739], ["Y", 0.309, 0.0128, 0.9304], ["O", 0.9841, 0.9866, 0.9664], ["O", 0.4911, 0.1593, 0.9027], ["Y", 0.7498, 0.8747, 0.8533], ["Si", 0.8627, 0.1748, 0.6826], ["Y", 0.5597, 0.4293, 0.682], ["O", 0.598, 0.3145, 0.7145], ["N", 0.2121, 0.9761, 0.8113], ["O", 0.0172, 0.2476, 0.6977], ["Y", 0.5606, 0.9014, 0.6763], ["O", 0.3761, 0.2212, 0.7799], ["O", 0.8326, 0.2767, 0.8861], ["Y", 0.1688, 0.1753, 0.6805], ["N", 0.8748, 0.1288, 0.8376], ["O", 0.4568, 0.0053, 0.6476], ["Si", 0.5717, 0.6897, 0.7272], ["Y", 0.1117, 0.1165, 0.8414], ["O", 0.6233, 0.8078, 0.9616], ["N", 0.5126, 0.4198, 0.8833], ["N", 0.1622, 0.5385, 0.6946], ["N", 0.0435, 0.4987, 0.9597], ["O", 0.9461, 0.5823, 0.7835], ["N", 0.8476, 0.6993, 0.9552], ["O", 0.3512, 0.34, 0.7005], ["Si", 0.9966, 0.8586, 0.9522], ["N", 0.3379, 0.5869, 0.8028], ["O", 0.4827, 0.4686, 0.9578], ["O", 0.4938, 0.0154, 0.7207], ["N", 0.2431, 0.6273, 0.7482], ["Y", 0.9847, 0.7822, 0.8113], ["N", 0.1947, 0.352, 0.9609], ["Si", 0.193, 0.5056, 0.9482], ["O", 0.9361, 0.5699, 0.8988], ["Y", 0.0637, 0.3952, 0.7399], ["Y", 0.2726, 0.3909, 0.8802], ["N", 0.3245, 0.1729, 0.9615], ["O", 0.8639, 0.7077, 0.6465], ["Y", 0.4192, 0.3709, 0.7467], ["Y", 0.5909, 0.3061, 0.8041], ["O", 0.7844, 0.798, 0.8112], ["O", 0.137, 0.8504, 0.962], ["O", 0.9713, 0.8998, 0.8509], ["Si", 0.3759, 0.6729, 0.7708], ["O", 0.66, 0.5075, 0.8338], ["Y", 0.8317, 0.596, 0.7461], ["O", 0.602, 0.44, 0.6358], ["O", 0.3194, 0.6459, 0.646], ["N", 0.7372, 0.6901, 0.8836], ["N", 0.0555, 0.2101, 0.8825], ["O", 0.85, 0.1526, 0.9559], ["N", 0.9988, 0.5982, 0.8403], ["O", 0.1979, 0.5008, 0.9127], ["O", 0.4805, 0.0725, 0.7866], ["N", 0.2427, 0.9759, 0.7482], ["O", 0.8555, 0.1521, 0.6478], ["Si", 0.9613, 0.4927, 0.8103], ["O", 0.4776, 0.6045, 0.7562], ["Si", 0.7581, 0.349, 0.7104], ["Y", 0.9707, 0.7813, 0.8866], ["O", 0.4072, 0.8162, 0.8414], ["Si", 0.6076, 0.5646, 0.8627], ["Si", 0.8394, 0.9314, 0.7157], ["O", 0.3106, 0.1456, 0.6419], ["Si", 0.3313, 0.3203, 0.9501], ["N", 0.8035, 0.337, 0.8174], ["Si", 0.1789, 0.509, 0.6595], ["Si", 0.4599, 0.248, 0.8778], ["Si", 0.4774, 0.7988, 0.9463], ["Si", 0.0654, 0.8982, 0.7403], ["O", 0.2741, 0.8062, 0.7025], ["N", 0.0405, 0.3924, 0.8001], ["N", 0.2792, 0.0379, 0.6908], ["Y", 0.6273, 0.6578, 0.9283], ["O", 0.5058, 0.7587, 0.9141], ["O", 0.8191, 0.1412, 0.7802], ["Y", 0.6825, 0.1318, 0.9275], ["N", 0.3348, 0.6571, 0.9608], ["O", 0.1828, 0.8566, 0.6447], ["Y", 0.1508, 0.6309, 0.8819], ["Y", 0.6237, 0.0282, 0.7584], ["Si", 0.8761, 0.231, 0.8096], ["Si", 0.8346, 0.8358, 0.6571], ["O", 0.2351, 0.3283, 0.825], ["O", 0.1801, 0.3656, 0.6477], ["Si", 0.319, 0.051, 0.7823], ["O", 0.8384, 0.8227, 0.6918], ["N", 0.7696, 0.0243, 0.7023], ["Y", 0.8694, 0.5049, 0.9425], ["N", 0.5309, 0.6511, 0.8463], ["O", 0.5033, 0.8266, 0.7762], ["O", 0.7191, 0.8262, 0.7394], ["O", 0.2189, 0.3606, 0.7666], ["O", 0.9559, 0.8195, 0.7659], ["Si", 0.294, 0.6721, 0.7136], ["Y", 0.0328, 0.1518, 0.9308], ["Si", 0.387, 0.6623, 0.8375], ["O", 0.7736, 0.2572, 0.6851], ["O", 0.8375, 0.5136, 0.6995], ["O", 0.6921, 0.3082, 0.9561], ["Si", 0.2056, 0.4117, 0.8]]}, "definitions": "The barrier for holes is the channel's valence edge less the insulator's, and that for electrons is the insulator's conduction edge less the channel's. By our own rule, the glass's valence edge passes over one filled level for every 20 anions, which in oxides usually puts it 0.2 to 0.7 eV under the highest, and with nitrogen can put it further. Its conduction edge passes over up to as many empty levels that are spread over fewer than ten atoms.", "run_times": ["r²SCAN and HSE06 on the channel's crystal (4 atoms): 11 s on 16 vCPUs (Intel Xeon).", "melt, quench and vibrations of the glass with PET-MAD, 6 runs (111 atoms): 2,288 to 2,747 s each on 4 vCPUs (AMD EPYC).", "r²SCAN relaxation of the glass in the DFT code, 6 runs (111 atoms): 110 to 552 s each on 16 vCPUs (AMD EPYC, Intel Xeon).", "levels of the glass in the DFT code, once with HSE06 and twice with dielectric-dependent PBE0, 6 runs (111 atoms): 171 to 619 s each on 16 vCPUs (AMD EPYC, Intel Xeon).", "melt and quench of the insulator on the channel with PET-MAD, 10 runs (292 atoms): 843 to 2,122 s each on 16 vCPUs (AMD EPYC, Intel Xeon).", "r²SCAN relaxation of the stack in the DFT code, 10 runs (382 atoms): 373 to 959 s each on 16 vCPUs (AMD EPYC, Intel Xeon)."]}